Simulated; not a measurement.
{"formula": "Ba2Cu2SeSF2", "space_group": "P4mm", "property": "second-order optical susceptibility", "method": {"name": "r²SCAN perturbation theory to third order, for the electrons at low frequency with the ions held", "program": "The DFT code, with our own scripts for the figures over directions", "known_error": "In our tests on 17 crystals with gaps over 1.5 eV in r²SCAN, a main entry was typically 15% from the one measured with infrared light and at worst 3 times it, in NaNO₂, and small entries were far rougher."}, "notes": ["The response has local fields but no excitons, and keeps r²SCAN's own gap, which is about 1.8 eV on its k-mesh, though a mesh can miss the band edges.", "d is half of χ⁽²⁾, in Voigt's notation with x, y and z along a, b and c. Symmetry, and Kleinman's at low frequency, gives the entries that aren't listed, and all change sign in the inverted crystal.", "A powder's d is Kurtz and Perry's root mean square over orientations, which ignores phase matching. The largest d is a size, without its sign.", "Miller's ratio is the powder's d over the cube of the mean linear susceptibility.", "Copper's filled 3d levels lie too high in r²SCAN, which often makes the gap far too narrow, so the electrons' response may be several times too large.", "The remaining notes are on the crystal's structure and ground state.", "r²SCAN puts Cu's and Ag's filled d levels too high, so such a compound's gap is typically 0.6 to 1.1 eV too narrow, and can close."], "values": {"powder_d_pm_per_V": 0.29, "largest_d_with_pump_and_harmonic_polarised_alike_pm_per_V": 0.36, "light_polarised_for_that_d": "at θ = 42° from z, at any φ", "d_pm_per_V": {"d33": 0.3, "d31": 0.23}, "refractive_indices_for_light_polarised": {"across c": 2.406, "along c": 2.042}, "miller_ratio_pm_per_V": 0.004}, "structure": {"cell": {"a": 4.154, "c": 9.145}, "sites": [["Ba", "1a", 0, 0, 0], ["Ba", "1b", 0.5, 0.5, 0.3496], ["Cu", "2c", 0.5, 0, 0.6883], ["Se", "1a", 0, 0, 0.5295], ["S", "1b", 0.5, 0.5, 0.8239], ["F", "2c", 0.5, 0, 0.1744]], "relaxed_in": "r²SCAN", "starting_structure": "a calculated one from the Open Quantum Materials Database"}, "ground_state": {"method": "r²SCAN", "program": "dft", "energy_above_hull_meV_per_atom": 3, "magnetic_order": "none"}, "run_times": {"this_property": ["r²SCAN DFPT Raman tensors and χ⁽²⁾ with their ground state (8 atoms, 108 k-points, 500-point k-mesh for the density and further k-points of its own for the field's response): 1.8 min on 16 vCPUs (Intel Xeon)."]}}